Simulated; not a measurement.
{"formula": "Sr2ZnRhO6", "space_group": "I4/m", "property": "band gap and magnetic moments under pressure", "method": {"name": "r²SCAN, from cells of slightly less and more volume with the shape and atoms relaxed, at 0 K", "program": "dft", "known_error": "In our tests of r²SCAN on nine mostly stiff crystals without moments, the gap's dE/d ln V was on average 1.0 eV from the measured one and its dE/dP 7 meV per GPa, though a soft crystal's error per GPa can be many times that, and those tests say nothing of a magnet's slopes."}, "notes": ["The remaining notes are on the crystal's structure and ground state.", "r²SCAN can choose the wrong magnetic order, or give one to a crystal that really has none."], "caution": "Some of these results are doubtful; see the notes after them.", "structure": {"cell": {"a": 5.522, "c": 8.014}, "sites": [["Sr", "4d", 0, 0.5, 0.25], ["Zn", "2a", 0, 0, 0], ["Rh", "2b", 0, 0, 0.5], ["O", "4e", 0, 0, 0.2591], ["O", "8h", 0.2153, 0.2998, 0]], "relaxed_in": "r²SCAN", "starting_structure": "a calculated one from the Open Quantum Materials Database"}, "values": {"gap_slope_with_pressure_meV_per_GPa": -5.4, "gap_slope_with_log_volume_eV": 0.79, "least_direct_gap_slope_with_log_volume_eV": -0.89, "log_moment_slope_with_log_volume": 0.12, "hydrostatic_bulk_modulus_GPa": 146}, "ground_state": {"method": "r²SCAN", "program": "dft", "energy_above_hull_meV_per_atom": 0, "band_gap_eV": 0.47, "magnetic_order": "antiferromagnetic"}, "notes_on_the_results": {"notes": ["With 2% less and more volume (steps of 0.02 in ln V), and the shape and atoms relaxed, in the same magnetic order, the pressure changes by +3.07 and −2.79 GPa, which is a bulk modulus of 146 GPa. Each 1% of volume changes a by 0.36% and c by 0.28%.", "The r²SCAN gap changes by −16 meV when squeezed and by +16 meV when stretched, so dE/d ln V is 0.79 eV and dE/dP is −5.4 meV per GPa.", "The least direct gap changes by +17 meV when squeezed and by −18 meV when stretched, so its dE/d ln V is −0.89 eV and its dE/dP is 6.1 meV per GPa.", "The integral of the spin density's size, which is 0.29 μB per atom, changes by −0.24% when squeezed and by +0.24% when stretched, so d ln m/d ln V is 0.12.", "A slope of under 1 eV in the volume is within the method's error, so even its sign is unsure.", "The remaining notes are on the crystal's structure and ground state.", "The crystal's relaxation began in space group P-1 with 10 atoms in the primitive cell, and ended within 0.03 Å of the higher symmetry of space group I4/m.", "Without a U, the gap in r²SCAN of a compound with moments on an open d shell can be several times too narrow.", "The ground state leaves out spin–orbit coupling, which is strong on Rh, and can change or remove the moments, and with them the order and any gap."]}, "run_times": {"this_property": ["r²SCAN relaxation in a fixed cell, 11 runs (20 atoms, 150 k-points, spin-polarised): from 30 s (1 step) to 70 s (5 steps) on 16 vCPUs (Intel Xeon), summing to 9.2 min.", "r²SCAN single point with band energies, 3 runs (20 atoms, 150 k-points, bands at 67 k-points, spin-polarised): 27 to 44 s each on 16 vCPUs (Intel Xeon), summing to 1.7 min.", "Together these used 2.9 vCPU-hours."]}}